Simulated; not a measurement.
{"formula": "Tb3Cu3Sb4", "space_group": "I-43d", "property": "point defect", "of": {"defect": "Te on Sb's site"}, "method": {"name": "HSE06 supercell at one k-point, with the atoms held where r²SCAN left them after a search in PBEsol, and corrected for its size", "program": "VASP 6.6.1, with our DFT code for the band gap and the permittivities, and pydefect 0.10.1 for the correction"}, "notes": ["Only the nearest neighbours are listed, so longer bonds may be left out.", "A shallow level's depth isn't the hybrid's own, since the model takes its mass and permittivity from the study in r²SCAN.", "The remaining notes are on the crystal's structure and ground state.", "Tb is calculated as trivalent, with its 4f electrons held in the core, so their moment and levels are left out. Its PAW file is pslibrary's, regenerated with an added f projector that was set by agreement with VASP.", "With spin–orbit coupling a gap in r²SCAN is usually too narrow, so it needn't be nearer the real one than the gap without.", "The ground state's values with spin–orbit coupling are our DFT code's without it, plus the changes that VASP finds in r²SCAN, since our DFT code can't add it with our PAW files that hold 4f electrons in the core."], "caution": "Some of these results are doubtful; see the notes after them.", "structure": {"cell": {"a": 9.564}, "sites": [["Tb", "12a", 0.375, 0, 0.25], ["Cu", "12b", 0.875, 0, 0.25], ["Sb", "16c", 0.0787, 0.0787, 0.0787]], "relaxed_in": "r²SCAN", "starting_structure": "a calculated one from the Materials Project"}, "values": {"host_band_gap_eV": 0.58, "stable_charges": [1, 0], "further_charges_may_be_stable": true, "transition_levels": [{"charges": "+1/0", "above_valence_band_eV": 0.58, "below_conduction_band_eV": 0.0, "kind": "shallow donor"}]}, "ground_state": {"method": "r²SCAN", "program": "our DFT code", "energy_above_hull_meV_per_atom": 0, "magnetic_order_without_4f_moments": "none"}, "notes_on_the_results": {"notes": ["Charges from +1 to −1 were calculated, in a supercell of 60 atoms whose images lie 9.6 Å apart. There, at one mean-value k-point, away from Γ, VASP relaxed ten defect structures with PBEsol, and then, with r²SCAN, the best at each charge that the defect held. A relaxation stops, often at its first step in the second functional, once it is predicted to gain under 4 meV more in the first or 8 meV in the second, and that gain is counted. One that runs out of steps may have up to 50 meV left. The size correction (after Kumagai and Oba) uses a static permittivity of 27, from our DFT code's perturbation theory with r²SCAN. That functional gives this crystal a direct gap of only 0.46 eV, so the permittivity is a rough one, from a coarse k-mesh that avoids the points of high symmetry.", "VASP then ran HSE06 on two of the defect's structures and on the perfect cell, with the atoms held. Those are the states that were stable in r²SCAN or might become so, and the hybrid hasn't tested any other charge. The valence-band top is the perfect cell's highest level, moved by r²SCAN's step from its k-point to the true top, and the gap of 0.6 eV is HSE06's by our DFT code. These values leave out spin–orbit coupling, which narrows the ground state's gap by 0.10 eV. The 4f electrons of Tb are held in the core, so any band edge, level or trapping that they would bring is left out.", "As the Fermi level rises through the gap, the defect's charge goes from +1 to 0. (+1/0) is shallow: no deeper state of its electron was found, and a hydrogen-like model with a calculated band mass of 0.27 free-electron masses binds it by under 0.01 eV. No negative state was found to be stable in the gap.", "Counting from the valence-band top, the study from r²SCAN's energies, in the same gap, has (+1/0) shallow, under 0.01 eV from the conduction-band bottom by a hydrogen-like model.", "At a charge of +1, it has 3 Cu at 2.68 Å and 6 Tb at 3.28 to 3.44 Å, where Sb had 3 Cu at 2.65 Å and 6 Tb at 3.26 to 3.36 Å.", "In HSE06 some of the charge is in a band at a charge of 0, so that state is left out.", "At a charge of −1 the extra electrons spread widely from each of the search's usual starting structures that settled in PBEsol, whose conduction band lies too low. So four distorted starting structures were relaxed again at a k-point where that band lies 0.40 eV higher. None gave a settled structure with those electrons localised in the gap. A DX centre isn't ruled out.", "These further numbers aren't settled. A state at a charge of 0 isn't counted, since some of the charge is in a band. If it is counted, then by HSE06's own states, at +1 and 0, (+1/0) lies 0.42 eV inside the conduction band. The energy of so spread an electron depends on the cell. At its one k-point, the perfect crystal's lowest empty level lies 0.61 eV above the conduction-band bottom, and the electron gains up to 0.10 eV by exchange with itself.", "The remaining notes are on the crystal's structure and ground state.", "The ground state's band edges weren't searched for again with spin–orbit coupling, so its gap with that may be too wide.", "Without spin–orbit coupling, a narrow gap in r²SCAN of a compound of Sb, Te, Hg or Tl can be too wide as well as too narrow."], "on_the_method": {"known_error": "Twenty donors' levels were 0.13 eV from measured ones on average, but the eight deeper than 0.1 eV were 0.3 off and the worst 1.2."}}, "run_times": {"this_property": ["Our DFT code, r²SCAN single point (20 atoms, 3×3×3 k-mesh): 27 s on 4 vCPUs (Intel Xeon).", "Our DFT code, HSE06 single point with band energies (20 atoms, 32 k-points, bands at 1 k-point): 5.8 min on 16 vCPUs (Intel Xeon).", "Our DFT code, r²SCAN single point with band energies (20 atoms, 4×4×4 k-mesh, bands at 4 k-points): 62 s on 4 vCPUs (Intel Xeon).", "Our DFT code, r²SCAN DFPT permittivity and Born charges with their ground state (20 atoms, 3×3×3 k-mesh): 4.4 min on 16 vCPUs (AMD EPYC).", "Our DFT code, r²SCAN DFPT Γ-point phonons with their ground state (20 atoms, 3×3×3 k-mesh): 13 min on 16 vCPUs (AMD EPYC).", "pydefect, finite-size charge corrections, 10 runs: 2 to 3 s each on 4 vCPUs, summing to 21 s.", "Its runs, timed or not, include those on the perfect crystal, and the semilocal search for the defect's structures."]}}